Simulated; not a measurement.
{"formula": "TiTaMoCo", "space_group": "P4mm", "property": "magnetic ground state among collinear orders", "method": {"name": "r²SCAN", "program": "dft", "known_error": "On metals of V to Ni other than oxides and halides in our tests, it told rightly whether a magnet has a net moment or is an antiferromagnet in 82 of 96, made strong magnets' net moments 14% too large on average, and gave moments to 13 of 22 that have no magnetic order. Its competing phases and elements may have used any of our builds. Put on one zero, their energies agreed within 0.13 meV per atom in nine of ten, but about one magnetic run in fifty ended in another state."}, "notes": ["The moments are spins alone, and a site's is that within a sphere whose radius is about 0.4 of its atom's shortest bond.", "The values with spin–orbit coupling rest on a further run, with no atom moved and the spins started along c. All the others leave it out.", "r²SCAN puts the magnetic metals Cr, Fe and Co too low in energy beside many of their compounds, so one that has been made can seem unstable, most of all where that element is among its competing phases.", "Plain r²SCAN's moments in the antiferromagnetic metals that we tested were about right where the measured ones are large, but 1 to 2 μB too high where those are about 2 μB or less. Plain r²SCAN also gives moments, small or large, to many metals that have no magnetic order."], "caution": "Some of these results are doubtful; see the notes after them.", "values": {"magnetic_order": "antiferromagnetic", "kind_of_order_is_decided_in_this_method": false, "net_moment_μB_per_formula_unit": 0.0, "site_moments_μB": {"Ti": [0.18, -0.18], "Ta": [0.09, -0.09], "Mo": [0.07, -0.07], "Co": [1.32, -1.32]}, "with_spin_orbit": {"sizes_of_spin_moments_μB": {"Ti": 0.18, "Co": 1.33}}, "without_it_on_the_same_k_points": {"sizes_of_spin_moments_μB": {"Ti": 0.18, "Co": 1.33}}, "list_of_orders": [{"order": "parallel spins", "energy_meV_per_magnetic_atom": 0}, {"order": "the ground state's order (spins opposed in none of the Co–Co pairs at 3.14 Å, none at 4.44 Å and all at 6.14 Å)", "energy_meV_per_magnetic_atom": 0.2}, {"order": "spins opposed in 1/4 of the Co–Co pairs at 3.14 Å, half at 4.44 Å and none at 6.14 Å", "energy_meV_per_magnetic_atom": 35}, {"order": "spins opposed in half of the Co–Co pairs at 3.14 Å, all at 4.44 Å and none at 6.14 Å", "energy_meV_per_magnetic_atom": 65}, {"order": "spins opposed in all of the Co–Co pairs at 3.14 Å, none at 4.44 Å and none at 6.14 Å", "energy_meV_per_magnetic_atom": 123}]}, "structure": {"cell": {"a": 3.143, "c": 6.118}, "sites": [["Ti", "1a", 0, 0, 0], ["Ta", "1a", 0, 0, 0.4925], ["Mo", "1b", 0.5, 0.5, 0.75], ["Co", "1b", 0.5, 0.5, 0.2471]], "relaxed_in": "r²SCAN", "starting_structure": "a calculated one from the Alexandria database"}, "ground_state": {"method": "r²SCAN", "program": "dft", "energy_above_hull_meV_per_atom": 112}, "notes_on_the_results": {"notes": ["By their coarse meshes of k-points, the list's energies can be several meV off.", "The magnetic order is undecided, since the lowest states are too close to rank with confidence. One of them has a net moment of 0.6 μB per formula unit, and the values are for another. Spins are parallel out to 4.45 Å, and opposed in all of the Co–Co pairs at 6.12 Å and in none at 6.29 Å. The spins form alternating (001) layers, 6.1 Å apart.", "This is the lowest state found from nine collinear starts. The list's distances and energies, per Co, are from rougher runs with fewer k-points, on the structure relaxed from parallel spins. With the two compared states relaxed and with the full k-points, this state lies 0.6 meV per Co below parallel spins. The list leaves out further states, from +76 up."]}}